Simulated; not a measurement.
{"formula": "La4Zn2GaAl", "space_group": "R-3m", "property": "relaxed structure and formation energy", "method": {"name": "r²SCAN", "program": "dft", "known_error": "On alloys and other crystals with few anions or none in our tests, it missed measured formation enthalpies by 0.05 eV per atom and volumes by 1.5% on average. Its competing phases and elements may have used any of our builds. Put on one zero, their energies agreed within 0.13 meV per atom in nine of ten, but about one magnetic run in fifty ended in another state."}, "notes": ["A learned potential took the relaxation's first steps, and DFT finished it. No distortion of lower symmetry was looked for, except any that an order of spins or orbitals brings, so the crystal may be unstable against one.", "The hull is built from a list of measured and predicted phases of these elements, in the same method. Most of those were relaxed by a learned potential and then loosely by DFT, which in a few left the potential's cell as it was.", "The states at the Fermi level are averaged over about 0.1 eV.", "A label such as La1 counts that element's sites, in the structure's order.", "Our list of phases has no other structure of this formula, so none was compared."], "values": {"formation_energy_eV_per_atom": -0.425, "energy_above_hull_meV_per_atom": 32, "cohesive_energy_eV_per_atom": 3.56, "band_gap_eV": 0.0, "states_at_fermi_level_per_eV_per_atom": 0.9, "unenhanced_sommerfeld_coefficient_mJ_per_K2_per_mol_of_atoms": 2.12, "density_g_per_cm3": 6.02, "volume_Å3_per_atom": 26.99, "magnetic_order": "none", "dimensions_of_bonding": 3, "is_polar": false, "nearest_neighbours_Å": {"La–Zn": 3.22, "La–Ga": 3.23, "La–Al": 3.29}, "neighbours": {"La1": "4 Zn (1 at 3.22 and 3 at 3.23 Å), 1 Ga at 3.23 Å, 3 Al at 3.29 Å and 6 La (3 at 3.78 and 3 at 3.83 Å)", "La2": "3 Ga at 3.26 Å, 1 Al at 3.32 Å, 4 Zn (3 at 3.32 and 1 at 3.34 Å) and 6 La (3 at 3.73 and 3 at 3.78 Å)", "Zn": "8 La at 3.22 to 3.34 Å", "Ga": "8 La (2 at 3.23 and 6 at 3.26 Å) [cube]", "Al": "8 La (6 at 3.29 and 2 at 3.32 Å)"}, "shortest_distances_of_other_pairs_Å": {"Zn–Al": 3.72, "Zn–Ga": 3.84}, "lowest_mixture_of_other_formulas": [{"formula": "La5Ga3", "space_group": "P4/ncc", "share_of_atoms": 0.333, "formation_energy_eV_per_atom": -0.557, "structure_is_from": "the Materials Project"}, {"formula": "LaAl", "space_group": "Cmcm", "share_of_atoms": 0.25, "formation_energy_eV_per_atom": -0.466, "structure_is_from": "the Materials Project"}, {"formula": "LaZn2", "space_group": "Imma", "share_of_atoms": 0.25, "formation_energy_eV_per_atom": -0.4, "structure_is_from": "the Materials Project"}, {"formula": "LaZn", "space_group": "Pm-3m", "share_of_atoms": 0.167, "formation_energy_eV_per_atom": -0.329, "structure_is_from": "the Materials Project"}], "energy_above_that_mixture_meV_per_atom": 32}, "structure": {"cell": {"a": 5.343, "c": 26.202}, "sites": [["La", "6c", 0, 0, 0.1233], ["La", "6c", 0, 0, 0.3734], ["Zn", "6c", 0, 0, 0.246], ["Ga", "3a", 0, 0, 0], ["Al", "3b", 0, 0, 0.5]], "relaxed_in": "r²SCAN", "before_relaxation": {"source": "a calculated one from the Alexandria database", "space_group": "R-3m", "cell": {"a": 5.342, "c": 26.179}, "sites": [["La", "6c", 0, 0, 0.1238], ["La", "6c", 0, 0, 0.3739], ["Zn", "6c", 0, 0, 0.2473], ["Ga", "3a", 0, 0, 0], ["Al", "3b", 0, 0, 0.5]]}}, "notes_on_the_results": {"notes": ["The formation energy is relative to double hcp La, hcp Zn, α-Ga and fcc Al.", "No lower state came from starting with parallel or opposed spins."]}, "run_times": {"relaxation_and_ground_state": ["The learned potential PET-MAD, first guess at the structure, which DFT may not use (8 atoms): 10 s on 4 vCPUs (AMD EPYC).", "r²SCAN single point, 9 runs (8 atoms): from 7 s (196 k-points, light settings) to 29 s (196 k-points, spin-polarised, light settings) on 4 vCPUs (AMD EPYC), summing to 2.8 min.", "r²SCAN single point, 2 runs (16 atoms, 98 k-points, spin-polarised, light settings): 8 to 10 s each on 16 vCPUs (AMD EPYC).", "r²SCAN relaxation (8 atoms, 196 k-points, 5 steps): 10 s on 16 vCPUs (AMD EPYC).", "r²SCAN single point with band energies (8 atoms, 242 k-points, bands at 98 k-points): 23 s on 4 vCPUs (AMD EPYC).", "Together these used 21 vCPU-minutes."]}}